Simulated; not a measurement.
{"formula": "Fe3P", "space_group": "I-4", "property": "the elastic constants, and the bulk, shear and Young's moduli", "method": {"name": "small strains, starting from the crystal as relaxed in vdW-DF2", "program": "VASP 6.6.1", "run_in": "vdW-DF2", "as_run": ["VASP strained the relaxed crystal, in vdW-DF2."], "in_general": "The cell is strained slightly along each independent direction, its atoms are relaxed, and the elastic constants are read from the stresses, in the ground state's own method and magnetic order. The moduli are Hill's means for a dense polycrystal at 0 K. They say how a perfect crystal gives at first, and nothing of when it yields or breaks. Our DFT code, VASP or ABINIT gives the forces and stresses, and our own scripts fit the constants to them. Outside our DFT code they also relax the atoms, and they correct VASP's stress for its cutoff."}, "notes": ["VASP strained the relaxed crystal, in vdW-DF2."], "structure": {"cell": {"a": 9.293, "c": 4.472}, "sites": [["Fe", "8g", 0.0312, 0.137, 0.2425], ["Fe", "8g", 0.0786, 0.6049, 0.0178], ["Fe", "8g", 0.1678, 0.72, 0.4894], ["P", "8g", 0.0459, 0.21, 0.7464]], "relaxed_in": "vdW-DF2", "starting_structure": "a calculated one from the Materials Project"}, "values": {"bulk_modulus_in_GPa": null, "shear_modulus_in_GPa": null, "Young's_modulus_in_GPa": null}, "notes_on_the_results": {"notes": ["Stiffness: no result. A strained cell's calculation didn't finish."]}, "run_times": {"this_calculation": ["The learned potential PET-OMat, finite-difference Hessian to precondition DFT's relaxation, 3 runs (16 atoms): 10 to 17 s each on 4 vCPUs (AMD EPYC), summing to 42 s.", "VASP, vdW-DF2 relaxation in a fixed cell for the elastic constants, 2 runs (16 atoms, 10×10×10 k-mesh, spin-polarised): 3.2 h (4 steps) and 7.2 h (9 steps) on 32 vCPUs (AMD EPYC).", "VASP, vdW-DF2 relaxation in a fixed cell for the elastic constants, unfinished (16 atoms, 10×10×10 k-mesh, spin-polarised): 10 h on 32 vCPUs (Intel Xeon).", "Together these used 656 vCPU-hours."]}}